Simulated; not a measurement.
{"formula": "ScF3", "space_group": "Pm-3m", "property": "an insulator's onset of absorption, refractive index and limiting solar efficiency", "method": {"name": "an absorption spectrum, starting from the crystal as relaxed in r²SCAN", "program": "dft", "settings": {"gap": "G0W0", "wavelength": 589, "thickness": 500}, "run_in": "r²SCAN", "by_quantity": ["optical gap: r²SCAN with independent particles and G₀W₀'s gap, where absorption reaches 1 per μm; by direct transitions alone, 0.52 eV above the indirect gap", "band gap: G₀W₀ from r²SCAN", "birefringence: r²SCAN with independent particles and G₀W₀'s gap, at 589 nm; in size", "birefringence: r²SCAN with independent particles and G₀W₀'s gap, at long wavelengths; in size", "electronic permittivity: r²SCAN with independent particles and G₀W₀'s gap", "refractive index: r²SCAN with independent particles and G₀W₀'s gap, at 589 nm", "refractive index: r²SCAN with independent particles and G₀W₀'s gap, at long wavelengths"], "in_general": "Direct transitions are summed as independent particles, usually on r²SCAN's bands, and all are moved by one shift, to the chosen method's least direct gap. Excitons, local fields, phonons and spin–orbit coupling are left out. Abbe numbers are typically a quarter too high, and absorption near the edge is often only half the measured. The DFT code gives the shifted dielectric function and the gap's transitions, from few k-points, since it interpolates by k·p theory. Our own scripts work out the absorption, indices, Kane energy and a film's limiting efficiency under NREL's ASTM G173 spectrum.", "caveats": ["A shift to G₀W₀'s gap, with no excitons to draw the absorption back down, tends to make the index and its dispersion too low, most where the gap is wide."]}, "notes": ["A shift to G₀W₀'s gap, with no excitons to draw the absorption back down, tends to make the index and its dispersion too low, most where the gap is wide. Our tests of the index and the Abbe number were with HSE06's gap."], "structure": {"cell": {"a": 4.03}, "sites": [["Sc", "1a", 0, 0, 0], ["F", "3d", 0.5, 0, 0]], "relaxed_in": "r²SCAN", "starting_structure": "a measured one from the Crystallography Open Database"}, "values": {"photon_energy_at_which_absorption_reaches_1_per_μm_in_eV": "12.21 (by direct transitions alone, 0.52 eV above the indirect gap)", "height_of_the_onset_of_absorption_above_the_band_gap_in_eV": 0.52, "Kane_energy_of_the_transition_across_the_least_direct_gap_in_eV": 1.07, "spread_of_the_onset_of_absorption_between_polarisations_in_eV": 0, "absorption_coefficient_at_589_nm_in_per_μm": 0, "limiting_solar_efficiency_of_a_film_500_nm_thick_in_%": 0, "refractive_index_at_589_nm": 1.37, "refractive_index_at_589_nm_if_that_lies_below_the_direct_gap": 1.37, "long-wave_refractive_index_by_independent_particles": 1.36, "electronic_permittivity_by_independent_particles": 1.85, "birefringence_at_589_nm": 0, "birefringence_at_589_nm_if_that_lies_below_the_direct_gap": 0, "long-wave_birefringence_by_independent_particles": 0, "Abbe_number": 122.3, "band_gap_by_G₀W₀_to_which_the_spectrum_is_moved_in_eV": 11.7}, "notes_on_the_results": {"notes": ["Optical spectrum by independent particles, in the DFT code with r²SCAN, without excitons, local fields, phonons or spin–orbit coupling. Every transition is moved up by 4.71 eV, which makes the least direct gap the same as in G₀W₀ from r²SCAN, 12.21 eV. The band gap in G₀W₀ from r²SCAN is 11.70 eV, and without phonons nothing is absorbed between the two.", "The transition across r²SCAN's least direct gap, at Γ, is allowed: its Kane energy 2|p|²/m is 1.07 eV, as a mean over polarisations. Both ends of the gap are degenerate there, and the Kane energy is for one state at one end, summed over those at the other. If their numbers differ, that one state is at the end with fewer. Another strong one lies only 0.05 eV higher, and isn't counted.", "Averaged over polarisations, absorption reaches 1 per μm (10⁴ cm⁻¹) at 12.21 eV, which is 0.52 eV above the band gap of 11.70 eV, and 10 per μm at 12.23 eV. At 589 nm (2.10 eV) there is none.", "Up to 19 eV, the mean ε₂ has peaks of 3.5 at 13.0 eV and 3.8 at 15.3 eV.", "With the ions held, the mean permittivity is 1.85 in the static limit, for a long-wave index of 1.36. At 589 nm the refractive index is 1.37. The index rises by 0.0030 from 656 to 486 nm, for an Abbe number of 122.3.", "So wide a gap takes little sunlight: a film 500 nm thick would have a limiting efficiency of 0.0%."]}, "run_times": {"this_calculation": ["G₀W₀@r²SCAN quasiparticle energies with their ground state, 5 runs (4 atoms): from 4 s (2×2×2 k-mesh, 165 bands, 100 eV screening cutoff) to 3.9 min (2×2×2 k-mesh, 1,205 bands, 400 eV screening cutoff) on 4 vCPUs (Intel Xeon), summing to 6.1 min.", "G₀W₀@r²SCAN quasiparticle energies with their ground state (4 atoms, 2×2×2 k-mesh, 2,201 bands, 600 eV screening cutoff): 14 min on 16 vCPUs (Intel Xeon).", "r²SCAN single point with band energies (4 atoms, 128 k-points, bands at 8 k-points): 2 s on 4 vCPUs (Intel Xeon).", "r²SCAN single point with independent-particle optics, 2 runs (4 atoms, 256 k-points): 3 s (1 k-point for the optics, 17 empty bands) and 7 s (23 empty bands) on 4 vCPUs (Intel Xeon).", "Together these used 4.2 vCPU-hours."]}}